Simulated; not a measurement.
{"formula": "CaZnMnF6", "space_group": "P-31c", "property": "refractive index and optical absorption", "method": {"name": "r²SCAN+U by independent particles, moved to HSE06's gap, without excitons, local fields, phonons or spin–orbit coupling", "program": "dft", "known_error": "We have no test on magnets, and in our tests on 54 other crystals with direct gaps over 1.2 eV, it missed the refractive index measured below the gap by 3% on average."}, "notes": ["In a magnet one shift for all transitions is crude, and those within an ion's own shell, which colour many such crystals, are missing.", "The onsets share the error of HSE06's gap. We have no test on such salts of divalent manganese, and in our tests on ten ionic halides without moments, to which it gave 4 to 6 eV, HSE06 was 1.1 to 2.6 eV narrower than the measured band gap.", "The remaining notes are on the crystal's structure and ground state.", "In our tests on five chlorides and bromides, the gap in r²SCAN with a U was up to 1.5 eV too narrow. We have tested no fluoride, whose gap may be several eV too narrow.", "r²SCAN+U can choose the wrong magnetic order, or give one to a crystal that really has none."], "structure": {"cell": {"a": 5.481, "c": 9.006}, "sites": [["Ca", "2c", "1/3", "2/3", 0.25], ["Zn", "2d", "2/3", "1/3", 0.25], ["Mn", "2b", 0, 0, 0], ["F", "12i", 0.0309, 0.3449, 0.6276]], "relaxed_in": "r²SCAN+U (U = 1.7 eV on Mn)", "starting_structure": "a calculated one from the Alexandria database"}, "values": {"refractive_index_at_long_wavelengths": 1.49, "electronic_permittivity": 2.21, "refractive_index_at_589_nm": 1.5, "refractive_index_at_589_nm_by_polarisation": {"across c": 1.51, "along c": 1.48}, "birefringence_at_long_wavelengths": 0.026, "birefringence_at_589_nm": 0.027, "abbe_number": 78, "onset_of_direct_absorption_at_1_per_μm_eV": 6.27, "onset_above_band_gap_eV": 1.11, "onset_of_direct_absorption_at_10_per_μm_eV": 8.3, "direct_absorption_at_589_nm_per_μm": 0, "efficiency_of_an_ideal_solar_cell_0.5_μm_thick_by_direct_absorption_percent": 0.0}, "ground_state": {"method": "r²SCAN+U", "program": "dft", "energy_above_hull_meV_per_atom": 65, "magnetic_order": "antiferromagnetic"}, "notes_on_the_results": {"notes": ["Every transition is moved up by 1.19 eV, which makes the least direct gap 5.18 eV, as in HSE06. That is also its band gap, to within 0.02 eV.", "The transition across r²SCAN+U's least direct gap, at Γ, is forbidden or nearly so: its Kane energy 2|p|²/m is under 0.01 eV. The first transition at that point whose mean Kane energy is 1 eV or more lies 2.53 eV higher.", "Direct absorption that is under 1 per μm, but can still matter in a thick piece, begins at the least direct gap of 5.18 eV.", "Some polarisation reaches 1 per μm at 6.23 eV, and at 6.41 eV all of them do, a spread of 0.18 eV. By axis, it is first reached at 6.23 eV across c and 6.41 eV along c.", "Up to 12 eV, the mean ε₂, smoothed, has peaks of 0.29 at 7.5 eV, 1.7 at 10.3 eV and 2.1 at 11.7 eV."]}, "run_times": {"this_property": ["HSE06 single point (18 atoms, 32 k-points, spin-polarised): 31 s on 16 vCPUs (AMD EPYC).", "r²SCAN+U single point with independent-particle optics, 2 runs (18 atoms, 196 k-points, spin-polarised): 31 s (1 k-point for the optics, 51 empty bands) and 7.4 min (72 empty bands) on 16 vCPUs (AMD EPYC).", "Together these used 2.2 vCPU-hours."]}}